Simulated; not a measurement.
{"formula": "Zr4V4Ni3Ru", "space_group": "Amm2", "property": "electric field gradients and quadrupole couplings", "method": {"name": "r²SCAN", "program": "our DFT code", "known_error": "In our tests on 74 crystals, none a known magnet or with a U, 83 quadrupole couplings lay typically 10% from the measured ones, but small ones can be far off, and in four salts with nearly degenerate d orbitals Fe's Mössbauer splittings were mostly 1.6 to 3 times too large."}, "notes": ["The gradients are for atoms at rest. Vzz is the tensor's principal value of largest size. A coupling is the size of eQVzz/h, for the isotope's tabulated quadrupole moment Q (Stone, IAEA, INDC(NDS)-0833, 2021). A site's number counts its element's sites in the structure's order.", "The gradients are those of the magnetic state, whose order, uneven filling of the orbitals or slight distortion can give a site a gradient or an asymmetry that the structure's symmetry forbids. Where it makes a site's atoms differ, the largest is given. An NQR line leaves out the hyperfine field of that order, which would split it.", "The remaining notes are on the crystal's structure and ground state.", "r²SCAN can give a metal moments that are too large, or that the real one lacks, and can choose the wrong order."], "caution": "Some of these results are doubtful; see the notes after them.", "structure": {"cell": {"a": 8.372, "b": 5.1, "c": 8.737}, "sites": [["Zr", "4c", 0.191, 0, 0], ["Zr", "4c", 0.3193, 0, 0.3324], ["V", "4c", 0.266, 0, 0.6686], ["V", "4d", 0, 0.2488, 0.253], ["Ni", "2b", 0.5, 0, 0.8397], ["Ni", "4e", 0.5, 0.2443, 0.0828], ["Ru", "2a", 0, 0, 0.4992]], "relaxed_in": "r²SCAN", "starting_structure": "a calculated one, made by putting other elements into a structure from the Materials Project or the Crystallography Open Database and relaxing it with the learned potential PET-OMat"}, "values": {"sites": {"Zr1": {"Vzz_1e21_V_per_m2": -2.3, "asymmetry": 0.6, "isotope": "91Zr", "quadrupole_coupling_size_MHz": 9.79, "highest_NQR_line_MHz": 2.77}, "Zr2": {"Vzz_1e21_V_per_m2": 1.21, "asymmetry": 0.31, "isotope": "91Zr", "quadrupole_coupling_size_MHz": 5.16, "highest_NQR_line_MHz": 1.52}, "V1": {"Vzz_1e21_V_per_m2": -2.41, "asymmetry": 0.23, "Vzz_axis": "along a", "isotope": "51V", "quadrupole_coupling_size_MHz": 3.03, "highest_NQR_line_MHz": 0.647}, "V2": {"Vzz_1e21_V_per_m2": 0.5, "asymmetry": 0.01, "Vzz_axis": "at 69° to its shortest bond (to Ru)", "isotope": "51V", "quadrupole_coupling_size_MHz": 0.632, "highest_NQR_line_MHz": 0.136}, "Ni1": {"Vzz_1e21_V_per_m2": 0.94, "asymmetry": 0.2, "isotope": "61Ni", "quadrupole_coupling_size_MHz": 3.69, "highest_NQR_line_MHz": 1.86}, "Ni2": {"Vzz_1e21_V_per_m2": -0.78, "asymmetry": 0.65, "isotope": "61Ni", "quadrupole_coupling_size_MHz": 3.07, "highest_NQR_line_MHz": 1.64}, "Ru": {"Vzz_1e21_V_per_m2": -4.88, "asymmetry": 0.88, "isotope": "101Ru", "quadrupole_coupling_size_MHz": 54.2, "highest_NQR_line_MHz": 14.6}}}, "ground_state": {"method": "r²SCAN", "program": "our DFT code", "energy_above_hull_meV_per_atom": 60, "magnetic_order": "ferrimagnetic", "kind_of_order_is_decided_in_this_method": false}, "notes_on_the_results": {"notes": ["By Löwdin's projections, V1's d orbitals hold 3.95 electrons, and dxy + dx²−y² − (dxz + dyz)/2 − dz² is +0.04, with z along the axis of Vzz; V2's d orbitals hold 3.95 electrons, and dxy + dx²−y² − (dxz + dyz)/2 − dz² is −0.06, with z along the axis of Vzz. These counts move charge from anions to cations, so they compare only between sites with like neighbours, and to about 0.03 electron. A positive imbalance makes Vzz more positive, but uneven p orbitals, which aren't counted, often outweigh it.", "The gradient at Ni1 and Ni2 is less sure than the known error says. In our repeats of gradients over 0.3 × 10²¹ V/m² that passed our other checks, our DFT code's and VASP's sizes differed by over a quarter at 17 of 48 sites of Ni and 12 of 44 of Ir, against 4% of all others.", "At Zr1, Zr2, Ni1, Ni2 and Ru, a coarser mesh of k-points may change the gradient by up to a quarter, or by 0.04 × 10²¹ V/m² where it is small.", "Where the asymmetry is near 1, Vzz's sign and axis say little.", "The remaining notes are on the crystal's structure and ground state.", "The magnetic order is undecided, since the lowest states are too close to rank with confidence."]}, "run_times": {"this_property": ["Our DFT code, r²SCAN single point with electric field gradients, 2 runs (12 atoms, spin-polarised): 71 s (500 k-points) and 2.8 min (1,080 k-points) on 16 vCPUs (AMD EPYC).", "Our DFT code, r²SCAN single point (12 atoms, 512 k-points, spin-polarised): 1.7 min on 16 vCPUs (AMD EPYC).", "Together these used 90 vCPU-minutes."]}}